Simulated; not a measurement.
{"formula": "ZnMnFe4O8", "space_group": "F-43m", "property": "infrared spectrum", "method": {"name": "r²SCAN+U (U = 1.7 eV on Mn and 2.5 eV on Fe), from the harmonic vibrations at Γ and the Born charges, with those charges from Berry phases, and with the electronic permittivity in HSE06", "program": "dft", "known_error": "In our tests of r²SCAN on 200 measured infrared and Raman lines of 41 crystals, half of the frequencies were within 1.6% and nine in ten within 7%, soft ones worst, but no intensity was compared with a measurement; none of those tests was on a magnet."}, "notes": ["In our tests HSE06's electronic permittivity was 5% below the measured one in MnO, and 7 to 25% below PBEsol+U's in four oxides.", "By symmetry, the optical modes are 3A1 + 3E, seen in Raman spectra alone; 7T2, seen in both Raman and infrared spectra; and 3T1, seen in neither.", "The lines are at their harmonic, transverse frequencies. Stability away from Γ wasn't calculated. Intensities are areas, averaged over directions and for a mole of the formula as it's written. A relative one has the largest as 100, and is null where symmetry forbids the line. Only the main shares of the kinetic energy are given.", "The remaining notes are on the crystal's structure and ground state.", "In our tests on oxides, the gap in r²SCAN with a U missed measured ones by 0.5 eV on average, and was about as often too wide as too narrow.", "r²SCAN+U can choose the wrong magnetic order, or give one to a crystal that really has none."], "structure": {"cell": {"a": 8.492}, "sites": [["Zn", "4a", 0, 0, 0], ["Mn", "4c", 0.25, 0.25, 0.25], ["Fe", "16e", 0.6247, 0.6247, 0.6247], ["O", "16e", 0.3862, 0.3862, 0.3862], ["O", "16e", 0.8652, 0.8652, 0.8652]], "relaxed_in": "r²SCAN+U (U = 1.7 eV on Mn and 2.5 eV on Fe)", "starting_structure": "a calculated one from the Materials Project"}, "values": {"infrared_active_lines": 7, "strongest_line_cm-1": 312, "its_intensity_km_per_mol": 7154, "total_intensity_km_per_mol": 10988, "highest_polar_longitudinal_frequency_cm-1": 629, "lines": [{"frequency_cm-1": 127, "symmetry": "T1", "relative_intensity": null, "raman_active": false, "kinetic_energy": "Fe 92%"}, {"frequency_cm-1": 171, "symmetry": "T2", "relative_intensity": 0, "raman_active": true, "kinetic_energy": "Zn 64%, Fe 28%"}, {"frequency_cm-1": 187, "symmetry": "T2", "relative_intensity": 0, "raman_active": true, "kinetic_energy": "Mn 68%"}, {"frequency_cm-1": 216, "symmetry": "E", "relative_intensity": null, "raman_active": true, "kinetic_energy": "Fe 100%"}, {"frequency_cm-1": 312, "symmetry": "T2", "relative_intensity": 100, "raman_active": true, "kinetic_energy": "O 44%, Fe 44%"}, {"frequency_cm-1": 325, "symmetry": "T1", "relative_intensity": null, "raman_active": false, "kinetic_energy": "O 100%"}, {"frequency_cm-1": 351, "symmetry": "E", "relative_intensity": null, "raman_active": true, "kinetic_energy": "O 100%"}, {"frequency_cm-1": 356, "symmetry": "T2", "relative_intensity": 31, "raman_active": true, "kinetic_energy": "Fe 56%, O 35%"}, {"frequency_cm-1": 361, "symmetry": "T1", "relative_intensity": null, "raman_active": false, "kinetic_energy": "O 92%"}, {"frequency_cm-1": 418, "symmetry": "A1", "relative_intensity": null, "raman_active": true, "kinetic_energy": "Fe 97%"}, {"frequency_cm-1": 454, "symmetry": "T2", "relative_intensity": 0, "raman_active": true, "kinetic_energy": "O 93%"}, {"frequency_cm-1": 474, "symmetry": "E", "relative_intensity": null, "raman_active": true, "kinetic_energy": "O 100%"}, {"frequency_cm-1": 527, "symmetry": "T2", "relative_intensity": 22, "raman_active": true, "kinetic_energy": "O 86%"}, {"frequency_cm-1": 569, "symmetry": "T2", "relative_intensity": 0, "raman_active": true, "kinetic_energy": "O 98%"}, {"frequency_cm-1": 626, "symmetry": "A1", "relative_intensity": null, "raman_active": true, "kinetic_energy": "O 97%"}, {"frequency_cm-1": 648, "symmetry": "A1", "relative_intensity": null, "raman_active": true, "kinetic_energy": "O 100%"}]}, "ground_state": {"method": "r²SCAN+U", "program": "dft", "energy_above_hull_meV_per_atom": 0, "magnetic_order": "ferrimagnetic"}, "notes_on_the_results": {"notes": ["The Born charges, as means over directions and each element's atoms, are 2.39 for Zn, 2.21 for Mn, 3.45 for Fe and −2.30 for O. A line's dipole needn't follow from the mean Born charges, since their principal values run from 2.76 to 4.85 for Fe. A flat surface's strongest phonon polariton, at which the permittivity is −1, lies at 603 cm⁻¹, and most of its motion is that of lines of higher frequency than the one at 312 cm⁻¹."]}, "run_times": {"this_property": ["r²SCAN+U finite-difference Γ-point phonons with their ground state (14 atoms, 5×5×5 k-mesh, spin-polarised): 8.1 min on 4 vCPUs (Intel Xeon Platinum 8375C).", "r²SCAN+U single point with Berry-phase polarisation, 9 runs (14 atoms, 6×6×6 k-mesh, spin-polarised): 52 s to 11 min each on 4 vCPUs, summing to 37 min.", "HSE06 single point (14 atoms, 4×4×4 k-mesh, spin-polarised): 41 s on 16 vCPUs (AMD EPYC).", "HSE06 DFPT permittivity and Born charges with their ground state, with its SCF unconverged (14 atoms, 4×4×4 k-mesh, spin-polarised): 34 s on 32 vCPUs (Intel Xeon).", "HSE06 DFPT permittivity and Born charges with their ground state (14 atoms, 4×4×4 k-mesh, 6×6×6 k-mesh for the field's response in a reduced basis, 2×2×2 k-mesh for the exact exchange in that response, spin-polarised): 5.0 min on 32 vCPUs (AMD EPYC).", "Together these used 6.2 vCPU-hours."]}}